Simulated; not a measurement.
{"formula": "MgNiO3", "space_group": "R-3", "property": "phonon spectrum", "method": {"name": "harmonic phonons by finite displacements in r²SCAN+U", "program": "The DFT code for the forces and phonopy 4.13 for the interpolation, with our own scripts for the force constants and sums", "known_error": "In our tests of r²SCAN on insulators without moments, the highest optical frequency at Γ, without any longitudinal shift, was typically 1.3% from the measured one (91 crystals) and the entropy at 298 K 1.2% (62), with nine in ten within about 6 and 4%, but one soft polar mode was 30% too low."}, "notes": ["The force constants are from frozen waves at 8 distinct wavevectors, on a superlattice that is at least 14 Å across.", "The LO–TO splitting is from Born charges and ε∞ found by perturbation theory with r²SCAN+U.", "The optical frequencies at Γ are without the shift of the longitudinal modes.", "The sums over the modes are given whether or not the crystal survives to each temperature, and leave out anharmonicity and thermal expansion.", "An instability between the calculated wavevectors could be missed, as could a weak one to a uniform strain.", "The Debye temperature is that of a Debye spectrum with the same mean frequency, and can lie far from the usual one, which rests on the sound waves.", "The dispersion's lines are in the reciprocal axes of the conventional cell, and run from Γ up to the wave that doubles the primitive cell. A point with * is interpolated, which is least sure for the lowest branches, and can make a real mode imaginary. At ζ = 0 the longitudinal modes have their shift for that direction.", "Wavevectors q are in the reciprocal axes of the conventional cell.", "The remaining notes are on the crystal's structure and ground state.", "In a compound of low-spin Fe, Co or Ni without moments, the gap in r²SCAN+U can be too wide as well as too narrow."], "structure": {"cell": {"a": 4.879, "c": 13.52}, "sites": [["Mg", "6c", 0, 0, 0.1393], ["Ni", "6c", 0, 0, 0.3396], ["O", "18f", 0.0182, 0.3778, 0.923]], "relaxed_in": "r²SCAN+U (U = 2.4 eV on Ni)", "starting_structure": "a guess, made by putting other elements into another crystal's structure, and relaxing or resizing it with learned potentials"}, "values": {"has_imaginary_modes": false, "highest_frequency_cm-1": 719, "optical_frequencies_at_gamma_cm-1": [281, 311, 313, 313, 316, 316, 345, 364, 364, 410, 410, 416, 430, 430, 453, 541, 541, 574, 574, 579, 603, 640, 640, 652, 663, 663, 692], "highest_longitudinal_frequency_at_gamma_cm-1": 709, "frequencies_at_zone_boundary_cm-1": {"q = (0, 0, 3/2)": [132, 132, 196, 233, 233, 249, 306, 363, 363, 374, 374, 379, 396, 396, 416, 421, 421, 450, 538, 538, 575, 579, 579, 605, 649, 649, 650, 650, 689, 719], "q = (1/2, 0, 1/2)": [146, 174, 189, 206, 260, 274, 284, 286, 302, 334, 364, 369, 393, 403, 437, 445, 463, 466, 522, 548, 570, 578, 604, 606, 642, 653, 670, 670, 673, 700], "q = (0, 1/2, 1)": [157, 178, 213, 228, 247, 265, 276, 284, 300, 324, 355, 368, 379, 415, 442, 446, 462, 476, 526, 540, 571, 571, 611, 612, 639, 658, 660, 668, 673, 678]}, "dispersion_cm-1": {"(ζ, 0, 0)": {"ζ = 0": [0, 0, 0, 281, 311, 313, 313, 316, 330, 345, 364, 364, 410, 415, 416, 430, 430, 453, 541, 541, 574, 579, 598, 603, 640, 652, 663, 663, 692, 709], "ζ = 3/4": [132, 140, 198, 211, 255, 268, 284, 320, 336, 340, 366, 382, 397, 416, 427, 429, 445, 451, 532, 542, 573, 575, 594, 609, 645, 649, 654, 666, 684, 703], "ζ = 3/2": [157, 178, 213, 228, 247, 265, 276, 284, 300, 324, 355, 368, 379, 415, 442, 446, 462, 476, 526, 540, 571, 571, 611, 612, 639, 658, 660, 668, 673, 678]}, "(ζ, ζ, 0)": {"ζ = 0": [0, 0, 0, 281, 311, 313, 313, 316, 330, 345, 364, 364, 410, 415, 416, 430, 430, 453, 541, 541, 574, 579, 598, 603, 640, 652, 663, 663, 692, 709], "ζ = 1/3*": [174, 182, 187, 220, 231, 262, 284, 286, 302, 335, 351, 381, 397, 408, 425, 445, 465, 484, 513, 560, 564, 567, 601, 610, 645, 649, 662, 669, 675, 694], "ζ = 1/2": [157, 178, 213, 228, 247, 265, 276, 284, 300, 324, 355, 368, 379, 415, 442, 446, 462, 476, 526, 540, 571, 571, 611, 612, 639, 658, 660, 668, 673, 678]}, "(0, 0, ζ)": {"ζ = 0": [0, 0, 0, 281, 313, 313, 316, 316, 345, 358, 364, 364, 410, 410, 430, 430, 453, 453, 541, 541, 574, 574, 579, 604, 640, 640, 663, 663, 692, 704], "ζ = 3/4*": [86, 86, 137, 255, 266, 266, 330, 350, 350, 369, 369, 379, 401, 401, 427, 427, 428, 454, 539, 539, 576, 576, 577, 607, 643, 643, 659, 659, 685, 716], "ζ = 3/2": [132, 132, 196, 233, 233, 249, 306, 363, 363, 374, 374, 379, 396, 396, 416, 421, 421, 450, 538, 538, 575, 579, 579, 605, 649, 649, 650, 650, 689, 719]}}, "density_of_states": {"bin_width_cm-1": 40, "percent_of_modes": [0, 0, 1, 3, 4, 5, 6, 8, 8, 6, 9, 8, 1, 6, 8, 6, 15, 4]}, "mean_frequency_cm-1": 441, "mean_frequency_by_element_cm-1": {"Mg": 335, "Ni": 370, "O": 499}, "debye_temperature_of_the_mean_frequency_K": 845, "widest_gap_cm-1": 27, "branch_groups": [{"branches": 18, "range_cm-1": [0, 486], "kinetic_energy_percent": {"O": 43, "Mg": 31, "Ni": 26}}, {"branches": 6, "range_cm-1": [513, 615], "kinetic_energy_percent": {"O": 87, "Ni": 12}}, {"branches": 6, "range_cm-1": [638, 719], "kinetic_energy_percent": {"O": 85, "Ni": 11}}], "zero_point_energy_meV_per_atom": 81.9, "vibrational_free_energy_meV_per_atom": {"50 K": 82, "100 K": 81, "200 K": 77, "298 K": 67, "600 K": 2, "1000 K": -137}, "vibrational_entropy_J_per_K_mol_atoms": {"50 K": 0.3, "100 K": 1.7, "200 K": 7.1, "298 K": 13.0, "600 K": 27.2, "1000 K": 39.1}, "isochoric_heat_capacity_J_per_K_mol_atoms": {"50 K": 0.8, "100 K": 4.1, "200 K": 12.1, "298 K": 17.1, "600 K": 22.5, "1000 K": 24.0}, "isochoric_specific_heat_at_298_K_J_per_g_K": 0.655, "mean_on_site_force_constant_N_per_m": {"Mg": 178, "Ni": 573, "O": 258}, "rms_displacement_along_one_axis_at_298_K_Å": {"Mg": 0.068, "Ni": 0.05, "O": 0.066}, "rms_displacement_along_one_axis_at_0_K_Å": {"Mg": 0.049, "Ni": 0.032, "O": 0.05}, "rms_displacement_by_axis_at_298_K_Å": {"Mg": {"c": 0.07, "perpendicular to c": 0.067}, "Ni": {"c": 0.052, "perpendicular to c": 0.049}, "O": {"c": 0.068, "perpendicular to c": 0.065}}}, "ground_state": {"method": "r²SCAN+U", "program": "dft", "energy_above_hull_meV_per_atom": 78, "magnetic_order": "none"}, "notes_on_the_results": {"notes": ["The zone's boundary is listed only where a wave doubles the cell. The softest mode there has 60% of its kinetic energy on Ni and 35% on O, and moves the atoms mostly perpendicular to c. Ni moves furthest."]}, "run_times": {"this_property": ["r²SCAN+U single point, 11 runs (10 atoms, 288 k-points): 27 to 57 s each on 4 vCPUs, summing to 6.6 min.", "r²SCAN+U single point, 97 runs: from 10 s (20 atoms, 144 k-points) to 65 s (40 atoms, 72 k-points) on 16 vCPUs, summing to 48 min.", "r²SCAN+U DFPT permittivity and Born charges with their ground state (10 atoms, 196 k-points, 256-point k-mesh for the field's response in a reduced basis, 840-point k-mesh for the sum of the electric susceptibility): 3.0 min on 16 vCPUs (AMD EPYC).", "phonopy, phonon spectrum and thermal properties from given force constants (10 atoms): 6 s on 4 vCPUs (Intel Xeon).", "phonopy, phonon density of states from given force constants (10 atoms): 4 s on 4 vCPUs (Intel Xeon).", "phonopy, phonon dispersion from given force constants (10 atoms): 2 s on 4 vCPUs (Intel Xeon).", "Together these used 14 vCPU-hours."]}}